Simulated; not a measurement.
{"formula": "Sr2GdCu2GaO7", "space_group": "Ima2", "property": "magnetic ground state among collinear orders", "method": {"name": "r²SCAN+U (U = 3 eV on Cu)", "program": "dft", "known_error": "It can choose the wrong order, or give one to a crystal that really has none, and on three antiferromagnets of divalent Cu in our tests, r²SCAN with a U made the strongest coupling 1.3 to 1.9 times the measured one. Its competing phases and elements may have used one too. Put on one zero, their energies agreed within 0.13 meV per atom in nine of ten, but about one magnetic run in fifty ended in another state."}, "notes": ["The moments are spins alone, and a site's is that within a sphere whose radius is about 0.4 of its atom's shortest bond.", "In our tests on ten oxides and oxychlorides of divalent Cu, the gap in r²SCAN with a U missed measured ones by 0.4 eV on average, and was from 1.0 too narrow to 0.4 too wide."], "caution": "Some of these results are doubtful; see the notes after them.", "structure": {"cell": {"a": 22.869, "b": 5.505, "c": 5.407}, "sites": [["Sr", "8c", 0.1512, 0.0163, 0], ["Gd", "4a", 0, 0, -0.0032], ["Cu", "8c", 0.0742, 0.5008, -0.0034], ["Ga", "4b", 0.25, 0.5704, 0.0376], ["O", "4b", 0.25, 0.6209, 0.3848], ["O", "8c", 0.0633, 0.2472, 0.749], ["O", "8c", 0.066, 0.7516, 0.2447], ["O", "8c", 0.1765, 0.0447, 0.4732]], "relaxed_in": "r²SCAN+U (U = 3 eV on Cu)", "starting_structure": "a calculated one from the Open Quantum Materials Database"}, "values": {"magnetic_order": "antiferromagnetic", "kind_of_order_is_decided_in_this_method": false, "net_moment_μB_per_formula_unit": 0.0, "site_moments_μB": {"Gd": [6.88, -6.88], "Cu": [0.59, -0.59]}, "list_of_orders": [{"order": "the ground state's order (spins opposed in all of the Cu–Cu pairs at 3.45 Å, all at 3.86 Å, none at 7.98 Å and all of the Gd–Gd pairs at 3.86 Å)", "energy_meV_per_magnetic_atom": -114}, {"order": "spins opposed in all of the Cu–Cu pairs at 3.45 Å, all at 3.86 Å, none at 7.98 Å and none of the Gd–Gd pairs at 3.86 Å", "energy_meV_per_magnetic_atom": -113}, {"order": "spins opposed in none of the Cu–Cu pairs at 3.45 Å, all at 3.86 Å, all at 7.98 Å and all of the Gd–Gd pairs at 3.86 Å", "energy_meV_per_magnetic_atom": -111}, {"order": "Cu opposed to Gd", "energy_meV_per_magnetic_atom": -4.4}, {"order": "parallel spins", "energy_meV_per_magnetic_atom": 0}]}, "ground_state": {"method": "r²SCAN+U", "program": "dft", "energy_above_hull_meV_per_atom": 0}, "notes_on_the_results": {"notes": ["By their coarse meshes of k-points, the list's energies can be several meV off.", "The magnetic order is undecided, since the lowest states are too close to rank with confidence. One of them has a net moment of 7.0 μB per formula unit, and the values are for another. Cu spins are opposed in all of the Cu–Cu pairs at 3.39 Å and in all at 3.86 Å. Gd spins are opposed in all of the Gd–Gd pairs at 3.86 Å and in none at 5.41 Å. The pairs of Cu spins that O bridges at over 140° are Cu–O–Cu at 3.86 Å (165 to 169°), all opposed.", "This is the lowest state found from 21 collinear starts. The list's distances and energies, per Gd or Cu atom, are from rougher runs with fewer k-points, on the structure relaxed from parallel spins. With the two compared states relaxed and with the full k-points, this state lies 117 meV per Gd or Cu atom below parallel spins. In rougher runs, whose k-points may differ, another magnetic order has nearly the lowest one's energy, and a gap in r²SCAN+U that is about 0.3 eV narrower. The list leaves out further states, from −111 up. In the list, the states at −4.4 and 0 are metals.", "The electrons with a U may settle in several states, and this is the lowest that a search found in this cell."]}}